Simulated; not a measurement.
{"formula": "Tl2SeS2", "space_group": "Cmc2_1", "property": "refractive index and optical absorption", "method": {"name": "r²SCAN+rVV10 by independent particles, moved to HSE06's gap, without excitons, local fields, phonons or spin–orbit coupling", "program": "dft", "known_error": "In our tests on 54 crystals with direct gaps over 1.2 eV, it missed the refractive index measured below the gap by 3% on average, while Abbe numbers were about a quarter too high, and absorption near the edge was often only half the measured."}, "notes": ["Local fields, which are strong in a molecule or a molecular ion, would lower the index most along its bonds, and can halve the birefringence. If p, d or f levels of Tl form a band edge, spin–orbit coupling mixes them, which can brighten a weak or forbidden transition, though not one that parity forbids, and can shrink the spread between polarisations.", "The onsets share the error of HSE06's gap. In our tests on 150 semiconductors to which it gave 1 to 4 eV, HSE06 missed the measured gap by 0.3 eV on average, and was up to about 1 eV too narrow in ionic ones.", "Coordinates of k are in the reciprocal axes of the conventional cell.", "The remaining notes are on the crystal's structure and ground state.", "Without spin–orbit coupling, a narrow gap in r²SCAN+rVV10 of a compound of Sb, Te, Hg or Tl can be too wide as well as too narrow."], "caution": "Some of these results are doubtful; see the notes after them.", "values": {"refractive_index_at_long_wavelengths": 3.0, "electronic_permittivity": 9.02, "refractive_index_at_589_nm": 3.49, "refractive_index_at_589_nm_by_polarisation": {"along a": 3.8, "along b": 3.25, "along c": 3.41}, "birefringence_at_long_wavelengths": 0.304, "birefringence_at_589_nm": 0.551, "abbe_number": null, "onset_of_direct_absorption_at_1_per_μm_eV": 1.48, "onset_above_band_gap_eV": 0.27, "onset_of_direct_absorption_at_10_per_μm_eV": 2.24, "direct_absorption_at_589_nm_per_μm": 6.9, "efficiency_of_an_ideal_solar_cell_0.5_μm_thick_by_direct_absorption_percent": 25.0}, "structure": {"cell": {"a": 7.117, "b": 10.297, "c": 7.334}, "sites": [["Tl", "4a", 0, 0.072, 0], ["Tl", "4a", 0, 0.4021, 0.1883], ["Se", "4a", 0, 0.278, 0.6314], ["S", "8b", 0.2428, 0.3291, 0.8121]], "relaxed_in": "r²SCAN+rVV10", "starting_structure": "a calculated one, made by putting other elements into a structure from the Materials Project or the Crystallography Open Database and relaxing it with the learned potential PET-OMat"}, "ground_state": {"method": "r²SCAN+rVV10", "program": "dft", "energy_above_hull_meV_per_atom": 29, "magnetic_order": "none"}, "notes_on_the_results": {"notes": ["Every transition is moved up by 0.41 eV, which makes the least direct gap 1.37 eV, as in HSE06. The band gap in HSE06 is 1.21 eV, and without phonons nothing is absorbed between the two.", "The transition across r²SCAN+rVV10's least direct gap, at the zone-boundary point k = (0, 1, 0), is weak: its Kane energy 2|p|²/m is 0.14 eV, as a mean over polarisations (0.41 along a, 0.00 along b and 0.00 along c). The first transition at that point whose mean Kane energy is 1 eV or more lies 1.44 eV higher.", "Some polarisation reaches 1 per μm at 1.46 eV, and at 1.64 eV all of them do, a spread of 0.18 eV. By axis, it is first reached at 1.64 eV along a, 1.46 eV along b and 1.48 eV along c.", "Up to 8 eV, the mean ε₂, smoothed by 0.1 eV, has peaks of 11 at 5.2 eV and 12 at 5.8 eV.", "Light of 589 nm lies above the direct gap, so the index there is the real part of a complex one, which we haven't tested and which can change fast with the wavelength. The mean index doesn't rise from 656 nm to 486, where it is 3.42 and 3.42, so it has no Abbe number.", "Sunlight (AM1.5G) offers 39.7 mA/cm² above the band gap of 1.21 eV, of which a film 500 nm thick on a mirror, with no reflection at its front, absorbs 30.0 by direct transitions. With only the radiative loss of a perfect absorber with that gap, a film's efficiency would be 25.0%.", "Spin–orbit coupling, which is left out, narrows the least direct gap by 0.09 eV, and may move the onsets by as much."]}, "run_times": {"this_property": ["HSE06 single point with band energies (10 atoms, 64 k-points, bands at 4 k-points): 49 s on 16 vCPUs (Intel Xeon).", "r²SCAN+rVV10 single point with independent-particle optics (10 atoms, 128 k-points, 64-point k-mesh for the optics, 103 bands, k·p interpolation between the k-points): 76 s on 4 vCPUs (Intel Xeon).", "r²SCAN+rVV10 single point with independent-particle optics (10 atoms, 128 k-points, 1 k-point for the optics, 16 empty bands): 43 s on 4 vCPUs (Intel Xeon).", "Together these used 21 vCPU-minutes."]}}